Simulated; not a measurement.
{"formula": "SnTa2O6", "space_group": "C2/c", "property": "point defect", "of": {"defect": "interstitial H"}, "method": {"name": "r²SCAN supercell at one k-point, searched from several starting structures in PBEsol, corrected for its size, and set against HSE06's band edges", "program": "VASP 6.6.1, with our DFT code for the band edges and the permittivity, and pydefect 0.10.1 for the correction", "known_error": "Hydrogen's levels were 0.07 eV from measured ones on average in eight semiconductors, though in wide gaps it came out deep where a shallow state is also seen; formation energies were 0.5 eV off for Schottky and Frenkel pairs, nearly all in halides, and a like calculation of neutral oxygen vacancies was 0.8 eV off."}, "notes": ["Charges from +1 to −1 were calculated, in a supercell of 72 atoms whose images lie 10.4 Å apart. There, at one mean-value k-point, away from Γ, VASP relaxed twelve defect structures with PBEsol, and then, with r²SCAN, the best at each charge that the defect held. A relaxation stops, often at its first step in the second functional, once it is predicted to gain under 4 meV more in the first or 8 meV in the second, and that gain is counted. One that runs out of steps may have up to 50 meV left. The size correction (after Kumagai and Oba) uses a static permittivity of 21 to 123 by axis.", "Only its likeliest places were calculated, so a lower one may have been missed. Only the nearest neighbours are listed, so longer bonds may be left out. In such a compound of Ta, HSE06's gap may be too wide as well as too narrow, and the levels' depths err with it. The edges' error also passes into the formation energies of charged states, and of those with a shallow or localised carrier.", "The remaining notes are on the crystal's structure and ground state.", "The gap in r²SCAN is typically 20 to 30% too narrow, by our tests."], "structure": {"cell": {"a": 17.264, "b": 4.87, "c": 5.556, "beta": 91.38}, "sites": [["Sn", "4e", 0, 0.2289, 0.25], ["Ta", "8f", 0.1699, 0.2434, 0.6635], ["O", "8f", 0.073, 0.08, 0.5945], ["O", "8f", 0.1442, 0.4594, 0.928], ["O", "8f", 0.2188, 0.062, 0.3515]], "relaxed_in": "r²SCAN", "starting_structure": "a calculated one from the Materials Project"}, "values": {"host_band_gap_eV": 3.03, "stable_charges": [1, -1], "transition_levels": [{"charges": "+1/-1", "above_valence_band_eV": 2.39, "below_conduction_band_eV": 0.65}], "formation_energy_with_fermi_level_at_valence_band_top_eV": {"+1": -0.34, "-1": 4.43}, "formation_energy_with_fermi_level_in_mid_gap_eV": 1.18, "growth_for_these_energies": {"favours_the_defect": "most", "chemical_potentials_from_elements_at_0_K_eV": {"H": -0.71}, "in_equilibrium_with": ["H₂ gas at 1000 K and 1 bar"]}}, "ground_state": {"method": "r²SCAN", "program": "our DFT code", "energy_above_hull_meV_per_atom": 0, "magnetic_order": "none"}, "notes_on_the_results": {"notes": ["Aligned by the mean electrostatic potential, HSE06's valence-band top lies 0.29 eV below r²SCAN's, and its conduction-band bottom 0.33 eV above r²SCAN's, whose gap is 2.42 eV with the supercell's settings. These values leave out spin–orbit coupling, which narrows the ground state's gap by 0.05 eV. Unless it is said below, a deep level stays put while those edges move, so its depth changes by that edge's shift.", "The level (+1/−1) takes more than one electron at once (negative U), and there the charge 0 lies 0.63 eV higher by a hydrogen-like estimate.", "At a charge of +1, it has 1 O at 1.02 Å. At a charge of −1, it has 1 Ta at 1.75 Å and 1 O at 2.11 Å, and one O atom has moved 0.7 Å away from it.", "H₂ is taken as no richer than at 1000 K and 1 bar, and all else is at 0 K. Steam and hydrogen's other gaseous compounds are counted only as solids at 0 K, so in a crystal that hydrogen reduces easily the true formation energy is higher. With the Fermi level less than 0.34 eV above the valence-band top its energy is below zero, so it would form until it had pushed the Fermi level back.", "The remaining notes are on the crystal's structure and ground state.", "The crystal's relaxation began in space group Cc with 18 atoms in the primitive cell, and ended within 0.03 Å of the higher symmetry of space group C2/c."]}, "run_times": {"this_property": ["Our DFT code, r²SCAN single point (18 atoms, 36 k-points): 8 s on 4 vCPUs (AMD EPYC).", "Our DFT code, HSE06 single point with band energies (18 atoms, 36 k-points, bands at 3 k-points): 67 s on 16 vCPUs (AMD EPYC).", "Our DFT code, r²SCAN single point with band energies (18 atoms, 100 k-points, bands at 4 k-points): 13 s on 4 vCPUs (AMD EPYC).", "Our DFT code, r²SCAN DFPT Γ-point phonons, permittivity and Born charges with their ground state (18 atoms, 72 k-points, further k-points of its own for the field's response): 49 s on 16 vCPUs (AMD EPYC).", "pydefect, finite-size charge corrections, 15 runs: 2 to 4 s each on 4 vCPUs (AMD EPYC), summing to 46 s.", "Its runs, timed or not, include those on the perfect crystal, and any on an element, but not those behind its hull of competing phases."]}}